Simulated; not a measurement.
{"formula": "Zr2V3Si4", "space_group": "P2_1/c", "property": "plasma frequency and Fermi velocity", "method": {"name": "r²SCAN", "program": "The DFT code and BoltzTraP2 26.3.1", "known_error": "In our tests on 28 metals, its plasma frequencies missed the measured ones by 13% in the median and were mostly too high, most of all in the magnets Fe and FeSn, at 1.7 and 2.6 times the measured."}, "notes": ["BoltzTraP2 interpolated the bands from 584 irreducible k-points. The sums over the Fermi surface are at 300 K, without spin–orbit coupling. The plasma frequency is Drude's, unscreened. All electrons are taken to have one mean free path λ, which isn't calculated. Correlations that make electrons heavier are left out."], "values": {"plasma_frequency_eV": 2.74, "rms_fermi_velocity_1e5_m_per_s": 3.03, "resistivity_times_mean_free_path_1e-16_ohm_m2": 21.1, "lowest_plasma_frequency_eV": 2.54, "highest_plasma_frequency_eV": 2.95, "resistivity_times_mean_free_path_along_best_axis_1e-16_ohm_m2": 19.1, "resistivity_times_mean_free_path_along_worst_axis_1e-16_ohm_m2": 23.5}, "structure": {"cell": {"a": 6.615, "b": 6.606, "c": 6.496, "beta": 109.48}, "sites": [["Zr", "4e", 0.3098, 0.1705, 0.4394], ["V", "2a", 0, 0, 0], ["V", "4e", 0.2462, 0.6708, 0.2526], ["Si", "4e", 0, 0.1281, 0.6305], ["Si", "4e", 0.4188, 0.5423, 0.6394]], "relaxed_in": "r²SCAN", "starting_structure": "a calculated one from the Alexandria database"}, "ground_state": {"method": "r²SCAN", "program": "dft", "energy_above_hull_meV_per_atom": 0, "magnetic_order": "none"}, "notes_on_the_results": {"notes": ["The plasma frequency is 2.95 eV along b, 2.72 at 5° from c and 2.54 at 5° from the normal to the bc plane, with a root mean square of 2.74. On their own k-mesh, these sums have 0.47 states per eV and atom at the Fermi level.", "The resistivity times λ is 19.1 × 10⁻¹⁶ Ω m² along b, 21.1 at 9° from c and 23.5 at 9° from the normal to the bc plane, with a harmonic mean of 21.1."]}, "run_times": {"this_property": ["r²SCAN single point with band energies, 5 runs (18 atoms, 180 k-points): from 18 s (bands at 90 k-points) to 37 s (bands at 584 k-points) on 16 vCPUs (AMD EPYC), summing to 2.5 min.", "BoltzTraP2, band interpolation and Boltzmann transport, 3 runs (18 atoms): from 3 s (7 bands, 90 irreducible k-points) to 4 s (8 bands, 584 irreducible k-points) on 4 vCPUs (AMD EPYC), summing to 10 s.", "Together these used 40 vCPU-minutes."]}}